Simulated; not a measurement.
{"material": "amorphous Al₈₄Nb₁₆ oxide", "nominal_atomic_percent": {"Al": 31.58, "Nb": 6.02, "O": 62.41}, "how_its_cells_were_made": "The learned potential PET-MAD-S 1.6 cooled 6 melts of about 101 atoms (starting temperature 3200 to 3600 K) at 70 to 78 K/ps, with its pressure corrected to DFT's, to 45% of their starting temperature, and then to 300 K in a few ps. VASP, in r²SCAN+rVV10 without spin, then relaxed each glass's atoms and volume at 0 K. Springs kept the hot anions from pairing. So fast a quench leaves more disorder than a real glass has, and the composition may really crystallise or unmix.", "cell": "Number 1 of 6. One cell's values scatter about the glass's.", "atoms_in_the_cell": {"Al": 32, "Nb": 6, "O": 63}, "structure": {"method": "A learned potential's quench, last relaxed in r²SCAN+rVV10 by our DFT code.", "cubic_cell_side_angstrom": 10.322, "positions_angstrom": {"Al": [[4.05, 0.6, 3.17], [8.6, 6.1, 7.9], [6.57, 4.27, 9.17], [5.86, 6.61, 0.94], [6.43, 1.67, 7.62], [2.61, 1.5, 1.04], [8.83, 5.64, 5.03], [0.75, 2.69, 9.44], [4.17, 8.83, 10.15], [7.02, 10.13, 2.66], [1.41, 2.76, 6.3], [0.63, 3.6, 1.69], [3.52, 1.29, 8.76], [0.67, 7.35, 4.72], [5.8, 2.04, 4.71], [5.34, 5.56, 4.2], [9.11, 3.19, 7.37], [0.42, 0.17, 5.17], [1.04, 5.55, 7.41], [1.4, 9.25, 2.57], [3.5, 0.87, 6.01], [2.23, 8.89, 8.01], [9.46, 0.03, 8.14], [9.88, 1.06, 2.03], [6.78, 7.83, 4.31], [7.17, 9.1, 10.21], [8.71, 7.21, 2.09], [5.71, 1.63, 0.48], [3.65, 6.06, 9.29], [10.27, 8.86, 0.02], [9.62, 5.66, 10.26], [3.04, 3.48, 3.7]], "Nb": [[6.55, 8.91, 7.22], [3.63, 7.92, 5.3], [4.05, 4.26, 6.58], [2.53, 6.17, 2.1], [8.78, 2.35, 4.24], [7.5, 4.01, 2.05]], "O": [[9.89, 7.29, 0.68], [6.65, 3.24, 0.45], [3.19, 7.79, 9.07], [7.04, 9.08, 5.47], [4.84, 8.25, 6.77], [7.47, 1.95, 5.49], [4.55, 7.73, 1.15], [5.73, 8.96, 9.21], [0.14, 1.32, 3.77], [0.24, 4.16, 0.03], [3.17, 2.53, 7.17], [8.56, 4.85, 6.69], [0.77, 9.38, 8.87], [2.5, 2.39, 9.69], [2.29, 3.93, 5.27], [10.31, 9.71, 1.59], [9.49, 6.9, 3.78], [9.78, 9.98, 6.48], [8.06, 5.26, 9.34], [3.83, 5.01, 3.18], [6.73, 2.82, 3.23], [2.8, 5.4, 7.84], [3.21, 10.31, 7.59], [5.08, 7.47, 3.95], [2.33, 7.05, 4.08], [7.08, 6.19, 4.81], [3.9, 1.99, 4.29], [7.7, 7.55, 7.66], [5.75, 0.42, 3.62], [1.93, 7.89, 1.65], [1.01, 5.21, 2.43], [6.65, 0.15, 0.94], [5.29, 1.62, 9.06], [0.68, 3.78, 7.7], [9.28, 2.89, 2.09], [7.45, 0.22, 7.79], [3.36, 0.07, 10.19], [4.39, 1.67, 1.62], [4.24, 5.97, 5.7], [0.22, 6.11, 5.89], [10.25, 6.27, 8.58], [5.29, 4.17, 7.9], [2.52, 0.22, 2.41], [9.86, 1.77, 8.46], [7.6, 8.48, 2.91], [8.68, 5.44, 1.57], [9.92, 2.64, 5.83], [8.68, 4.24, 3.98], [6.22, 5.46, 2.35], [8.36, 0.81, 2.94], [0.67, 1.73, 0.78], [8.77, 9.53, 9.65], [5.27, 1.25, 6.32], [7.32, 7.55, 0.7], [7.49, 2.97, 8.14], [5.31, 3.87, 5.11], [2.83, 5.52, 0.41], [5.38, 5.66, 9.82], [0.75, 9.06, 4.2], [1.75, 1.12, 5.76], [2.06, 7.99, 6.48], [3.63, 9.76, 4.76], [2.16, 2.92, 2.29]]}}, "density": {"method": "The volume that VASP's r²SCAN+rVV10 gave after the learned potential's quench.", "known_error": "It was 4% from the measured density (root mean square) in 45 oxide glasses and dense films.", "g_per_cm3": 3.67}, "thermal_conductivity": {"method": "Calculated by the harmonic theory of Allen and Feldman, in r²SCAN+rVV10 without spin, by our plane-wave PAW DFT code. That relaxed the cell's atoms again at its volume, to 0.003 eV/Å, and found its force constants by perturbation theory, at 500 eV and Γ. They were interpolated to 4×4×4 wavevectors, with the long-ranged forces of the Born charges. A mode's diffusivity sums its couplings to the others by the heat flux, and we gave that sum's delta function a Gaussian's standard deviation of 1.4 meV, which is four spacings of the lower half of the modes. The modes have Bose–Einstein statistics, and the structure is frozen at every temperature. Anharmonicity, the long free paths of sound waves, any electrons' heat and a film's interfaces are left out.", "known_error": "It usually reads low, and it failed its check on films. For about 55 bulk oxide glasses at room temperature, it gave a median 0.8 of the measured value, and 0.65 to 1.1 for eight in ten. About a quarter of those were measured as diffusivities, which we multiplied by our own heat capacities. For 19 oxide and nitride films the median was 0.8 too, but that range was 0.5 to 1.6, and it predicted the changes between one laboratory's films no better than assuming none. In–Zn and In–Ga–Zn oxides read 0.45 to 0.75, and no oxide of Hf or Zr could be checked. Other temperatures are nearly unchecked, and the cold values can be much lower still, as Si₃N₄'s was at 100 K.", "at_300_k_w_per_m_k": 1.38, "along_x_y_and_z_at_300_k_w_per_m_k": [1.4, 1.3, 1.43], "by_temperature_w_per_m_k": {"100 K": 0.529, "150 K": 0.835, "200 K": 1.07, "250 K": 1.25, "300 K": 1.38, "400 K": 1.55, "500 K": 1.64, "600 K": 1.7}}, "dielectric_response": {"method": "Perturbation theory in r²SCAN+rVV10 by our DFT code, on a shifted 2×2×2 mesh, with the ions' part from the harmonic modes at Γ. One soft mode can dominate that part in a cell.", "known_error": "These weren't themselves checked against measurements. In 356 oxide cells both constants were a median 2% above those of a method in VASP, whose static constant erred by about 25% against measured oxides. That one was 1.6 to 1.8 times too high for five of nine films with much La or Zr, and only 0.4 to 0.6 of the four highest measured constants, those of Nb₂O₅, SrTa₂O₆, LaLuO₃ and a bismuth borate.", "electronic_dielectric_constant": 3.31, "static_dielectric_constant": 12.0, "mean_born_charges_e": {"Al": 2.94, "Nb": 5.34, "O": -2.0}}, "run_times": ["r²SCAN+rVV10 relaxation, perturbation theory with a field and Allen–Feldman sums in our DFT code (101 atoms): 344 s on 16 vCPUs (AMD EPYC)."]}